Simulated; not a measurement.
{"material": "amorphous SiO₂/largely crystalline HfO₂ with an oxide layer of 75% Lu and 25% Sr", "family": "dipole layers between amorphous silica and largely crystalline hafnia", "design": {"dopant": "Lu", "codopant": "Sr", "share": 25}, "added_cations_1e14_per_cm2": {"Lu": 5.44, "Sr": 1.81}, "method": "Learned potentials made this structure. NEP89 quenched the two films, and PET-MAD relaxed them, and then, with every mass set to 25 u, melted the middle of the stack at 5000 K, held it at 3200 K for 4.5 ps, cooled it to 1400 K in 9 ps and then to 100 K, and relaxed it. r²SCAN at 500 eV (PAW, Γ point, dipole correction) then relaxed it for up to 12 steps, towards 0.12 eV/Å. Atoms tagged 0 stayed where the potentials put them, and those tagged 2 moved as one body. The undoped stacks' and crystalline oxides' values were calculated beforehand in the DFT code, with the same PAW files. A threshold shift is the vacuum step of a blank, which is the same stack with a layer of HfO₂, less this stack's.", "check_against_measurements": "This method missed its check: for six elements, differences between mean shifts were 0.32 V off, where 0.25 was allowed and predicting no change gives 0.44. That supports a large change's direction, and not its size. The other quantities are unchecked. No measured shift was compared for Lu. Measured with Sr alone, in other stacks: the most negative of five caps of unknown dose (Kirsch et al., Applied Physics Letters, 2008), whose shifts were 0.25 to 0.6 V in size (Sivasubramani et al., VLSI Symposium 2007).", "limits": "There is no silicon channel, gate metal or fixed charge, and the layer was put at the interface by hand. The potentials have no explicit long-range electrostatics. PET-MAD's energies favour large dipoles more than r²SCAN's do, so it probably exaggerates differences between layers. The slab's free faces can set its gap. The melt's height is fixed by an assumed volume for each oxide, which the added thickness mostly repeats.", "note": "This is one small glass. Its step scatters from glass to glass by 0.6 to 1.2 V, depending on the layer, so only the mean of many is a prediction. A state's shares are as the DFT code divides it among the atoms, and another division would give other shares.", "zero_of_the_shifts": "The blank only adds HfO₂ to HfO₂, which should shift nothing, yet its vacuum step lies 0.26 ± 0.05 V from that of the stack with no layer, for an unknown cause. So the zero of these shifts is unsure by about that much, and those from the blank were mostly more negative than the measured ones.", "threshold_shift_of_all_cells_V": {"mean": -0.418, "standard_error": 0.079, "cells": 126, "mean_from_the_stack_with_no_layer": -0.154}, "r2SCAN": {"vacuum_step_hafnia_less_silica_eV": -0.291, "slab_gap_eV": 4.052, "highest_filled_state_shares": {"O": 0.87, "Si": 0.0, "Hf": 0.01, "Lu": 0.11, "Sr": 0.01}, "lowest_empty_state_shares": {"O": 0.54, "Si": 0.03, "Hf": 0.37, "Lu": 0.05, "Sr": 0.01}, "threshold_shift_V": -0.505, "largest_force_left_eV_per_angstrom": 0.536, "dopants": {"Lu": {"effective_coordination_number": 5.22, "oxygen_bond_angstrom": 2.21, "share_of_its_oxygens_on_Si": 0.22, "share_of_its_oxygens_on_Hf": 0.78}, "Sr": {"effective_coordination_number": 4.71, "oxygen_bond_angstrom": 2.606, "share_of_its_oxygens_on_Si": 0.3, "share_of_its_oxygens_on_Hf": 0.6}}, "Si_O_Si_bridges": 45, "oxygens_on_one_Si": 6, "O_O_bonds": 0}, "structure_from_the_learned_potentials": {"cell_angstrom": [10.5, 10.5, 29.0], "elements": "O Si O O Si O O O Si O O O Si Si O O Si O O Si Si Si O O O O O O O Si Si O O Si O Si Si O Si O O O O O O O Si O O Si O Si O Si O Si O O O Si O O O Si O O Si Si O O O O O O Hf O O Hf O Hf O Hf O O Hf O O O O O O Hf O O Hf Hf O O Hf O Hf O O O O O O Hf Hf Hf O Hf O Hf Hf O Hf O O O O Hf O O O Hf Hf O O Hf O O O Hf O O Hf O O O Hf O O O O O Lu Lu Lu O Lu Sr O O O O Lu O O Sr Lu O O", "tags": "1110100111100111100000000110110111001101000010001111101001101001000010112221222212112121221121211111221121111122211211221122122112221211122212211111111111111111111", "positions_angstrom": [[0.393, 8.124, 12.557], [9.598, 9.07, 12.213], [5.931, 6.116, 9.251], [5.727, 4.44, 7.423], [4.82, 8.718, 11.553], [9.86, 3.636, 6.023], [4.069, 10.345, 7.762], [7.621, 7.54, 10.415], [0.647, 0.681, 13.634], [7.036, 3.954, 9.886], [5.78, 7.613, 12.286], [3.89, 1.062, 5.419], [5.192, 7.603, 6.207], [5.846, 1.15, 11.134], [0.779, 4.63, 9.741], [3.255, 5.704, 9.181], [1.65, 5.933, 9.309], [2.062, 2.992, 5.772], [9.553, 6.292, 6.181], [6.739, 4.906, 8.58], [4.602, 10.347, 6.216], [10.162, 10.208, 6.649], [0.714, 2.523, 7.959], [4.682, 3.587, 5.335], [3.867, 2.398, 7.678], [8.362, 8.171, 12.844], [1.89, 0.848, 12.525], [0.279, 1.008, 5.852], [8.856, 2.208, 9.074], [8.45, 8.582, 9.486], [3.622, 2.554, 6.058], [1.498, 6.985, 10.543], [5.034, 1.987, 12.231], [7.295, 7.226, 11.967], [6.201, 0.14, 6.384], [4.479, 6.776, 9.051], [1.189, 6.752, 12.129], [0.524, 1.346, 10.378], [4.22, 1.172, 8.704], [3.086, 1.275, 9.988], [7.399, 4.626, 5.447], [4.439, 8.884, 5.509], [8.222, 4.952, 7.894], [5.248, 6.187, 5.412], [5.58, 1.382, 9.515], [1.017, 6.368, 7.889], [5.783, 4.693, 5.83], [9.318, 7.638, 8.517], [10.086, 5.173, 15.082], [0.36, 4.134, 11.225], [3.661, 9.13, 12.546], [1.946, 1.638, 11.102], [9.844, 10.49, 12.905], [8.778, 4.847, 6.347], [5.792, 10.03, 11.28], [7.301, 9.563, 6.887], [8.658, 9.953, 6.108], [1.668, 3.202, 11.651], [2.322, 6.559, 13.223], [10.303, 7.266, 7.273], [7.373, 1.824, 11.289], [10.142, 0.188, 8.203], [4.367, 7.405, 7.578], [8.161, 2.877, 10.342], [7.586, 9.566, 8.489], [0.325, 8.695, 6.619], [10.347, 1.604, 8.97], [0.586, 2.57, 6.344], [9.366, 3.492, 11.262], [6.732, 8.081, 6.484], [9.335, 9.347, 10.627], [4.362, 7.989, 10.143], [8.828, 9.575, 21.651], [5.328, 6.852, 21.85], [1.829, 8.327, 23.236], [6.957, 6.34, 15.873], [3.57, 1.931, 23.659], [0.075, 0.49, 22.129], [5.321, 4.323, 21.653], [0.075, 5.739, 22.136], [0.095, 5.246, 20.009], [5.33, 8.326, 23.24], [4.457, 2.947, 18.823], [9.617, 1.057, 16.828], [7.076, 0.488, 22.137], [3.6, 5.612, 19.983], [7.074, 1.928, 23.665], [0.129, 0.461, 20.007], [0.078, 9.622, 23.603], [1.826, 6.852, 21.848], [0.267, 2.101, 14.27], [8.678, 4.562, 19.332], [1.825, 1.603, 21.844], [8.888, 6.478, 18.323], [8.822, 3.075, 23.24], [10.176, 1.82, 18.532], [6.09, 7.733, 18.615], [3.266, 8.379, 18.811], [8.969, 7.976, 19.706], [4.697, 5.702, 17.309], [1.823, 3.074, 23.237], [7.081, 9.622, 23.613], [1.132, 10.053, 14.71], [8.749, 9.126, 18.152], [3.578, 7.182, 23.659], [9.177, 7.709, 15.768], [6.71, 4.375, 18.401], [6.314, 2.119, 18.666], [7.407, 8.06, 16.92], [3.152, 7.196, 17.229], [0.075, 1.927, 23.661], [3.576, 5.739, 22.134], [8.827, 6.853, 21.849], [5.481, 5.812, 19.184], [3.222, 1.564, 17.974], [8.825, 1.605, 21.847], [8.493, 6.143, 14.511], [0.35, 8.079, 19.682], [3.58, 9.624, 23.611], [0.079, 7.18, 23.664], [3.386, 0.294, 19.959], [1.908, 4.549, 19.461], [5.333, 9.573, 21.654], [5.326, 1.601, 21.851], [7.299, 5.99, 20.151], [8.829, 8.326, 23.237], [7.075, 5.738, 22.138], [8.404, 2.53, 19.302], [1.579, 2.694, 18.809], [3.575, 0.489, 22.134], [7.066, 4.37, 23.614], [1.832, 9.574, 21.65], [3.227, 1.993, 16.109], [5.322, 3.076, 23.239], [6.726, 0.524, 19.926], [1.504, 0.09, 17.818], [1.721, 9.58, 19.555], [8.817, 4.325, 21.656], [7.08, 7.178, 23.665], [1.823, 4.323, 21.654], [6.074, 4.454, 16.213], [0.068, 4.37, 23.61], [3.571, 4.374, 23.611], [6.756, 2.525, 16.721], [6.78, 9.482, 15.956], [1.308, 7.772, 16.544], [0.001, 6.023, 16.949], [6.535, 3.327, 13.173], [5.191, 9.617, 19.397], [5.055, 0.602, 17.833], [2.577, 8.456, 14.171], [5.493, 0.788, 15.306], [7.433, 1.804, 14.136], [5.025, 3.856, 14.644], [3.881, 8.113, 15.705], [1.954, 5.481, 17.698], [8.89, 2.566, 15.406], [9.822, 3.898, 17.728], [0.244, 5.412, 12.207], [2.512, 3.496, 14.408], [10.475, 9.526, 16.506], [7.606, 5.78, 12.618], [7.662, 4.286, 14.838]]}, "structure_after_r2SCAN": {"cell_angstrom": [10.5, 10.5, 29.0], "elements": "O Si O O Si O O O Si O O O Si Si O O Si O O Si Si Si O O O O O O O Si Si O O Si O Si Si O Si O O O O O O O Si O O Si O Si O Si O Si O O O Si O O O Si O O Si Si O O O O O O Hf O O Hf O Hf O Hf O O Hf O O O O O O Hf O O Hf Hf O O Hf O Hf O O O O O O Hf Hf Hf O Hf O Hf Hf O Hf O O O O Hf O O O Hf Hf O O Hf O O O Hf O O Hf O O O Hf O O O O O Lu Lu Lu O Lu Sr O O O O Lu O O Sr Lu O O", "tags": "1110100111100111100000000110110111001101000010001111101001101001000010112221222212112121221121211111221121111122211211221122122112221211122212211111111111111111111", "positions_angstrom": [[0.48, 8.131, 12.549], [9.677, 9.066, 12.197], [5.931, 6.11, 9.251], [5.727, 4.44, 7.423], [4.817, 8.744, 11.546], [9.86, 3.636, 6.023], [4.069, 10.345, 7.762], [7.59, 7.592, 10.39], [0.746, 0.726, 13.56], [7.042, 3.948, 9.884], [5.82, 7.684, 12.296], [3.89, 1.062, 5.419], [5.192, 7.603, 6.207], [5.886, 1.182, 11.036], [0.784, 4.635, 9.715], [3.27, 5.683, 9.154], [1.669, 5.926, 9.295], [2.062, 2.992, 5.772], [9.553, 6.292, 6.181], [6.739, 4.906, 8.58], [4.602, 10.347, 6.216], [10.162, 10.208, 6.649], [0.714, 2.523, 7.959], [4.682, 3.587, 5.335], [3.867, 2.398, 7.678], [8.453, 8.125, 12.796], [1.959, 0.834, 12.436], [0.279, 1.008, 5.852], [8.876, 2.25, 8.988], [8.465, 8.599, 9.484], [3.622, 2.554, 6.058], [1.549, 6.978, 10.528], [5.057, 2.187, 11.953], [7.31, 7.239, 11.941], [6.201, 0.14, 6.384], [4.479, 6.776, 9.051], [1.256, 6.75, 12.113], [0.528, 1.38, 10.374], [4.22, 1.172, 8.704], [3.092, 1.287, 9.947], [7.399, 4.626, 5.447], [4.439, 8.884, 5.509], [8.222, 4.952, 7.894], [5.248, 6.187, 5.412], [5.626, 1.35, 9.412], [1.017, 6.368, 7.889], [5.783, 4.693, 5.83], [9.318, 7.638, 8.517], [10.52, 5.392, 14.93], [0.364, 4.147, 11.199], [3.638, 9.123, 12.516], [1.976, 1.679, 11.065], [9.91, 10.481, 12.906], [8.778, 4.847, 6.347], [5.752, 10.081, 11.272], [7.301, 9.563, 6.887], [8.658, 9.953, 6.108], [1.687, 3.24, 11.618], [2.376, 6.496, 13.209], [10.303, 7.266, 7.273], [7.453, 1.727, 11.141], [10.142, 0.188, 8.203], [4.367, 7.405, 7.578], [8.186, 2.865, 10.284], [7.586, 9.566, 8.489], [0.325, 8.695, 6.619], [10.347, 1.604, 8.97], [0.586, 2.57, 6.344], [9.377, 3.494, 11.215], [6.732, 8.081, 6.484], [9.395, 9.33, 10.613], [4.378, 7.98, 10.145], [9.048, 9.912, 21.395], [5.549, 7.189, 21.594], [2.05, 8.663, 22.98], [7.236, 6.4, 15.536], [3.791, 2.268, 23.403], [0.296, 0.827, 21.873], [5.542, 4.66, 21.397], [0.296, 6.076, 21.88], [0.246, 5.951, 19.812], [5.551, 8.663, 22.984], [5.005, 3.266, 18.613], [9.834, 1.194, 16.703], [7.297, 0.825, 21.881], [3.789, 5.869, 19.694], [7.295, 2.265, 23.409], [0.388, 0.788, 19.769], [0.299, 9.958, 23.347], [2.047, 7.189, 21.592], [0.29, 2.167, 14.076], [8.955, 4.786, 19.133], [2.045, 1.939, 21.588], [9.066, 6.605, 17.969], [9.043, 3.412, 22.984], [10.652, 2.104, 18.262], [6.011, 7.774, 18.195], [3.49, 8.729, 18.594], [9.291, 8.004, 19.396], [4.974, 5.715, 17.031], [2.043, 3.411, 22.981], [7.302, 9.959, 23.357], [1.267, 10.18, 14.679], [8.672, 9.211, 18.021], [3.798, 7.519, 23.403], [9.437, 7.836, 15.604], [7.152, 4.525, 18.084], [6.751, 2.268, 18.384], [7.556, 8.154, 16.634], [3.61, 7.423, 17.105], [0.295, 2.264, 23.405], [3.797, 6.076, 21.878], [9.048, 7.19, 21.593], [5.698, 5.756, 18.926], [3.619, 1.943, 17.859], [9.046, 1.942, 21.591], [8.831, 6.151, 14.302], [0.588, 8.53, 18.84], [3.801, 9.961, 23.355], [0.3, 7.517, 23.408], [3.687, 0.622, 19.719], [1.993, 4.928, 19.203], [5.554, 9.91, 21.398], [5.547, 1.938, 21.595], [7.507, 6.26, 19.863], [9.05, 8.663, 22.981], [7.296, 6.074, 21.882], [8.793, 2.757, 18.96], [2.065, 3.004, 18.77], [3.796, 0.825, 21.878], [7.286, 4.707, 23.358], [2.053, 9.91, 21.394], [3.479, 2.375, 15.998], [5.543, 3.413, 22.983], [7.002, 0.766, 19.711], [1.784, 0.531, 17.625], [2.014, 9.938, 19.307], [9.037, 4.662, 21.4], [7.3, 7.515, 23.409], [2.043, 4.66, 21.398], [6.354, 4.567, 15.948], [0.288, 4.707, 23.354], [3.792, 4.71, 23.355], [6.994, 2.591, 16.393], [7.111, 9.652, 15.664], [1.718, 7.998, 16.281], [0.346, 6.335, 16.726], [6.51, 3.53, 12.927], [5.453, 9.808, 19.166], [5.343, 0.802, 17.617], [2.595, 8.446, 14.209], [5.436, 0.67, 15.07], [7.176, 1.781, 13.78], [5.206, 4.19, 14.409], [4.226, 8.341, 15.516], [2.313, 5.775, 17.434], [8.71, 2.184, 15.03], [10.545, 4.26, 17.917], [0.216, 5.458, 12.152], [2.468, 3.908, 14.443], [10.681, 9.66, 16.548], [7.63, 5.765, 12.495], [8.058, 4.244, 14.608]]}, "run_times": ["melt and quench of 2 cells with the learned potential PET-MAD, 64 runs (163 atoms): 2,035 to 5,457 s each on 4 vCPUs (AMD EPYC, Intel Xeon).", "r²SCAN relaxation, 127 runs (163 atoms): 138 to 1,285 s each on 16 vCPUs (AMD EPYC, Intel Xeon).", "HSE06 single point, 4 runs (163 atoms): 678 to 1,212 s each on 16 vCPUs (Intel Xeon)."]}